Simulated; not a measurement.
{"formula": "TiNiSn", "space_group": "F-43m", "property": "relaxed structure and ground state", "method": {"name": "r²SCAN+D3", "program": "dft", "in_general": "The crystal is relaxed with density functional theory in a plane-wave PAW code, using r²SCAN+D3, with spin. That is r²SCAN, a meta-GGA functional, with the D3(BJ) correction for dispersion forces. DFT starts from a learned potential's guess (PET-MAD or PET-OMat) where that lies near the starting structure, and from the starting structure too where the guess goes far. A few collinear magnetic orders are tried wherever a moment survives, and the relaxation keeps the starting symmetry unless such an order lowers it. All this is at 0 K, for perfectly ordered crystals, without zero-point energy, spin–orbit coupling or a Hubbard U. D3 adds an attraction between pairs of atoms, whose strength goes by their elements and their numbers of neighbours. It is used with Becke–Johnson damping and without its three-body term. D4 has one, but its pair terms differ too, since they depend on charges and have other fitted numbers. In the binding between layers, chains or molecules, that difference outweighed the triples in about half of 38 crystals that we compared. For some elements the pairs' strength can change abruptly with the number of neighbours, which put steps of up to 75 meV per atom in the energies of their measured crystals as we scaled the cells. Such steps turned up with Cr, Mn, Fe, Co, Ni, Ge, Mo, Tc, Ru, Pd, In, Sn, W, Re, Tl and Pb, though seldom with some of them."}, "notes": ["The dispersion term of r²SCAN+D3 can change abruptly with an atom's number of neighbours. As we scaled measured crystals' cells, this put steps of up to 15 meV per atom in the energies of some with Ni, and of up to 6 meV per atom in the energies of some with Sn. We didn't check this crystal or its elements' references for such a step. One could make its cell and energy wrong."], "structure": {"cell": {"a": 5.874}, "sites": [["Ti", "4a", 0, 0, 0], ["Ni", "4c", 0.25, 0.25, 0.25], ["Sn", "4b", 0.5, 0.5, 0.5]], "relaxed_in": "r²SCAN+D3", "starting_structure": "a calculated one from the Materials Project", "before_relaxation": {"space_group": "F-43m", "cell": {"a": 5.907}, "sites": [["Ti", "4a", 0, 0, 0], ["Ni", "4c", 0.25, 0.25, 0.25], ["Sn", "4b", 0.5, 0.5, 0.5]]}}, "values": {"volume_Å3_per_atom": 16.89, "density_g_per_cm3": 7.38, "formation_energy_eV_per_atom": -0.594, "band_gap_eV": 0.55, "least_direct_gap_eV": 1.4, "magnetic_order": "none"}, "notes_on_the_results": {"notes": ["Relaxed TiNiSn: space group F-43m, 3 atoms in the primitive cell, 16.89 Å³ per atom, 7.38 g/cm³", "Neighbours: Ti has 4 Ni at 2.54 Å and 6 Sn at 2.94 Å. Ni has 4 Ti at 2.54 Å and 4 Sn at 2.54 Å. Sn has 4 Ni at 2.54 Å and 6 Ti at 2.94 Å.", "Formation energy: −0.594 eV per atom, from ω-Ti (space group P6/mmm; r²SCAN+D3 puts this form 22 meV per atom lower than hcp Ti), ferromagnetic fcc Ni (space group Fm-3m) and grey Sn (space group Fd-3m).", "Magnetism: no moments survive from a start with parallel spins.", "Band gap (r²SCAN+D3): 0.55 eV, indirect, from Γ to X. The least direct gap is 1.40 eV, at a point near k = (0.26, 0.17, 0). Here k is in the reciprocal axes of the conventional cell."]}, "run_times": {"this_calculation": ["r²SCAN+D3 single point, 3 runs (3 atoms): from 2 s (9×9×9 k-mesh) to 4 s (6×6×6 k-mesh, spin-polarised) on 4 vCPUs (AMD EPYC), summing to 9 s.", "r²SCAN+D3 relaxation (3 atoms, 7×7×7 k-mesh, 5 steps): 6 s on 4 vCPUs (AMD EPYC).", "r²SCAN+D3 single point with band energies, 3 runs (3 atoms, 432 k-points): from 3 s (bands at 21 k-points) to 5 s (bands at 28 k-points) on 4 vCPUs (AMD EPYC), summing to 12 s.", "s-dftd3, D3 dispersion energies at several volumes (3 atoms): 1 s on 4 vCPUs (AMD EPYC).", "Together these used 1.9 vCPU-minutes."]}}